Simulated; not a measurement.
{"formula": "Li2Ac3OsO9", "space_group": "P-3m1", "property": "Mössbauer parameters", "of": {"nucleus": "189Os"}, "method": {"name": "r²SCAN", "program": "dft", "known_error": "These runs use the DFT code's usual PAW data, as the ground state did."}, "notes": ["The parameters are for atoms at rest. Velocities are for the γ ray of 36.2 keV. The coupling is eQVzz, for the ground level's tabulated quadrupole moment Q of +860 mb (Stone, IAEA, INDC(NDS)-0833, 2021).", "The hyperfine field rests on the calculated magnetic order, leaves out its orbital and dipolar parts, which can be as large, and isn't given as a value. It has hardly been tested at this nucleus, and may be several times off.", "The isomer shift is against a source of ¹⁸⁹Ir, from the density at the nucleus by a straight line that is fitted to the measured shifts of 5 sites. So few sites, none of them in an alloy, make the known error itself unsure, and three of them are complex ions, which we calculated in salts of our own choice. We haven't compared this nucleus's calculated couplings with measured ones.", "Spin–orbit coupling is left out, which can move the gradients at and beside Os. In our tests it moved some heavy elements' by next to nothing, and Bi's in Bi₂Se₃ by over half.", "The gradients are those of the magnetic state, whose order, uneven filling of the orbitals or slight distortion can give a site a gradient or an asymmetry that the structure's symmetry forbids.", "The gradient at Os depends on how its open d shell is filled, which spin–orbit coupling, left out here, can change. In our tests on four salts of Fe with nearly degenerate d orbitals, the splittings were mostly 1.6 to 3 times too large.", "The remaining notes are on the crystal's structure and ground state.", "Without a U, r²SCAN can turn an insulating oxide or halide with moments into a metal.", "The magnetic orders were compared without spin–orbit coupling, which is strong on Os, and can change which is lowest.", "r²SCAN can give a metal moments that are too large, or that the real one lacks, and can choose the wrong order."], "caution": "Some of these results are doubtful; see the notes after them.", "structure": {"cell": {"a": 5.61, "c": 6.922}, "sites": [["Li", "2d", "1/3", "2/3", 0.166], ["Ac", "1a", 0, 0, 0], ["Ac", "2d", "1/3", "2/3", 0.7288], ["Os", "1b", 0, 0, 0.5], ["O", "3e", 0.5, 0, 0], ["O", "6i", 0.157, 0.843, 0.3404]], "relaxed_in": "r²SCAN", "starting_structure": "a calculated one from the Alexandria database"}, "values": {"sites": {"Os": {"isomer_shift_mm_per_s": -1.79, "quadrupole_coupling_mm_per_s": -1.46, "Vzz_1e21_V_per_m2": -2.05, "asymmetry": 0, "Vzz_axis": "along c", "contact_hyperfine_field_T": null}}}, "ground_state": {"method": "r²SCAN", "program": "dft", "energy_above_hull_meV_per_atom": 47, "magnetic_order": "ferromagnetic"}, "notes_on_the_results": {"notes": ["At Os, a coarser mesh of k-points changes the quadrupole coupling by 0.12 mm/s.", "At Os the calculation gives a contact hyperfine field of −46.9 T, counted as positive along the crystal's net spin moment.", "By Löwdin's projections in the DFT code, Os's d orbitals hold 5.52 electrons, and dxy + dx²−y² − (dxz + dyz)/2 − dz² is +0.01, with z along the axis of Vzz. These counts move charge from anions to cations, so they compare only between sites with like neighbours, and to about 0.03 electron. A positive imbalance makes Vzz more positive, but uneven p orbitals, which aren't counted, often outweigh it.", "The remaining notes are on the crystal's structure and ground state.", "The Os ions lie on a symmetry axis and, by a rough count from the net moment, may have their d level partly filled. Uniform strains that split it led to no clearly lower state, but no run started from a Jahn–Teller distortion that alternates from ion to ion. So r²SCAN could have missed a gap that needs such a distortion, or an order of the orbitals or charges."]}, "run_times": {"this_property": ["r²SCAN single point with electric field gradients (15 atoms, 1,152 k-points, spin-polarised): 1.7 min on 16 vCPUs (Intel Xeon).", "r²SCAN single point with electric field gradients on a coarser k-mesh as a check (15 atoms, 525 k-points, spin-polarised): 2.2 min on 4 vCPUs (Intel Xeon).", "r²SCAN single point (15 atoms, 1,152 k-points, spin-polarised): 2.1 min on 16 vCPUs (Intel Xeon).", "Together these used 70 vCPU-minutes."]}}